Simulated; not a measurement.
{"formula": "Ba2Pd4GaSb3", "space_group": "P-4m2", "property": "relaxed structure and formation energy", "method": {"name": "r²SCAN", "program": "dft", "known_error": "On compounds other than oxides and halides in our tests, it missed measured formation enthalpies by 0.06 eV per atom and volumes by 1.6% on average. Its competing phases and elements may have used any of our builds. Put on one zero, their energies agreed within 0.13 meV per atom in nine of ten, but about one magnetic run in fifty ended in another state."}, "notes": ["A learned potential took the relaxation's first steps, and DFT finished it. No distortion of lower symmetry was looked for, except any that an order of spins or orbitals brings, so the crystal may be unstable against one.", "The values with spin–orbit coupling rest on a further run, with no atom moved. All the others leave it out.", "The hull is built from a list of measured and predicted phases of these elements, in the same method. Most of those were relaxed by a learned potential and then loosely by DFT, which in a few left the potential's cell as it was.", "In our tests the cohesive energies of 22 transition metals missed by 0.4 eV per atom on average, and a compound carries its elements' errors in proportion.", "The states at the Fermi level are averaged over about 0.1 eV.", "A label such as Pd1 counts that element's sites, in the structure's order.", "Our list of phases has no other structure of this formula, so none was compared."], "structure": {"cell": {"a": 4.704, "c": 10.718}, "sites": [["Ba", "2g", 0, 0.5, 0.2499], ["Pd", "1a", 0, 0, 0], ["Pd", "1b", 0.5, 0.5, 0], ["Pd", "2g", 0, 0.5, 0.6183], ["Ga", "1c", 0.5, 0.5, 0.5], ["Sb", "1d", 0, 0, 0.5], ["Sb", "2g", 0, 0.5, 0.8745]], "relaxed_in": "r²SCAN", "before_relaxation": {"source": "a calculated one from the Alexandria database", "space_group": "P-4m2", "cell": {"a": 4.731, "c": 10.801}, "sites": [["Ba", "2g", 0, 0.5, 0.2493], ["Pd", "1a", 0, 0, 0], ["Pd", "1b", 0.5, 0.5, 0], ["Pd", "2g", 0, 0.5, 0.6198], ["Ga", "1c", 0.5, 0.5, 0.5], ["Sb", "1d", 0, 0, 0.5], ["Sb", "2g", 0, 0.5, 0.8739]]}}, "values": {"formation_energy_eV_per_atom": -0.84, "energy_above_hull_meV_per_atom": 36, "cohesive_energy_eV_per_atom": 3.94, "band_gap_eV": 0.0, "states_at_fermi_level_per_eV_per_atom": 0.56, "unenhanced_sommerfeld_coefficient_mJ_per_K2_per_mol_of_atoms": 1.32, "density_g_per_cm3": 7.95, "volume_Å3_per_atom": 23.72, "magnetic_order": "none", "formation_energy_with_spin_orbit_eV_per_atom": -0.836, "band_gap_with_spin_orbit_eV": 0.0, "states_at_fermi_level_with_spin_orbit_per_eV_per_atom": 0.56, "dimensions_of_bonding": 3, "is_polar": false, "nearest_neighbours_Å": {"Pd–Ga": 2.67, "Pd–Sb": 2.67, "Ba–Pd": 3.56}, "neighbours": {"Ba": "8 Pd (4 at 3.56 and 4 at 3.61 Å), 2 Ga at 3.57 Å and 6 Sb (2 at 3.57 and 4 at 3.58 Å) [1 more Sb at 4.02 Å]", "Pd1 and Pd2": "4 Sb at 2.71 Å, 4 Pd at 3.33 Å and 4 Ba at 3.56 Å", "Pd3": "2 Ga at 2.67 Å, 3 Sb (2 at 2.67 and 1 at 2.75 Å) and 4 Ba at 3.61 Å", "Ga": "4 Pd at 2.67 Å, 4 Sb at 3.33 Å and 4 Ba at 3.57 Å", "Sb1": "4 Pd at 2.67 Å, 4 Ga at 3.33 Å and 4 Ba at 3.57 Å", "Sb2": "5 Pd (4 at 2.71 and 1 at 2.75 Å) and 4 Ba at 3.58 Å [1 more Ba at 4.02 Å]"}, "lowest_mixture_of_other_formulas": [{"formula": "Ba3Pd4Sb4", "space_group": "C2/m", "share_of_atoms": 0.55, "formation_energy_eV_per_atom": -0.961, "structure_is_from": "Alexandria"}, {"formula": "BaPd2Sb2", "space_group": "P4/nmm", "share_of_atoms": 0.25, "formation_energy_eV_per_atom": -0.866, "structure_is_from": "the Materials Project"}, {"formula": "PdGa", "space_group": "P2_13", "share_of_atoms": 0.2, "formation_energy_eV_per_atom": -0.656, "structure_is_from": "the Materials Project"}], "energy_above_that_mixture_meV_per_atom": 36}, "notes_on_the_results": {"notes": ["The formation energy is relative to bcc Ba, fcc Pd (ferromagnetic in r²SCAN, unlike the real metal; the moments lower that metal by about 10 meV per Pd atom), α-Ga and rhombohedral Sb.", "No lower state came from starting with parallel or opposed spins."]}, "run_times": {"relaxation_and_ground_state": ["The learned potential PET-MAD, first guess at the structure, which DFT may not use (10 atoms): 13 s on 4 vCPUs (AMD EPYC).", "r²SCAN single point, 8 runs: from 15 s (10 atoms, 128 k-points, light settings) to 66 s (20 atoms, 64 k-points, spin-polarised, light settings) on 4 vCPUs (AMD EPYC), summing to 4.0 min.", "r²SCAN single point, 2 runs (20 atoms, 64 k-points, spin-polarised, light settings): 25 to 32 s each on 16 vCPUs (AMD EPYC).", "r²SCAN relaxation (10 atoms, 192 k-points, 4 steps): 10 s on 16 vCPUs (AMD EPYC).", "r²SCAN single point with band energies (10 atoms, 196 k-points, bands at 111 k-points): 20 s on 16 vCPUs (AMD EPYC).", "r²SCAN single point with density of states (10 atoms, 72 k-points, 576-point k-mesh for the density of states): 28 s on 4 vCPUs (AMD EPYC).", "r²SCAN+SOC single point with density of states (10 atoms, 72 k-points, 576-point k-mesh for the density of states): 33 s on 16 vCPUs (AMD EPYC).", "Together these used 51 vCPU-minutes."]}}